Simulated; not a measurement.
{"series": "Core levels of the products of the adsorption of B2H6 on the bare (100) faces of group IV", "what_changes": "the crystal", "about": "These values are gathered from the members' own records, and the series may have further members that aren't given here. A pair of members is compared in the methods that have both. The methods disagree on it if two put it in opposite orders, each by more than any stated margin, and it's otherwise too close to tell if one is within that margin. Signs are counted likewise. A percentage is null where the mean size is within the margin. Agreement between methods doesn't show that they're right.", "quantities": [{"quantity": "B 1s binding energy from the clean face's vacuum level, in eV", "methods_and_checks": ["Plane-wave PAW DFT in VASP 6.6.1, as the difference of total energies with and without a core hole, corrected on a surface for the hole's periodic images. Each functional takes the same structure, which r²SCAN+rVV10 in our DFT code relaxed, mostly from a learned potential's proposal. Each element's binding energies are tied to one measured line, so the functionals' agreement on their size shows little, and it's their changes between members that test them. The runs have a frozen core, and on our test molecules r²SCAN's 2p shifts of Al, Si, P and S were on average 6 to 7% larger than all-electron PySCF's, by up to 0.6 eV, and some metals' were off by as large a share or more. A small shift whose initial- and final-state parts nearly cancel can be off by a larger one. A member with unlike atoms of an element gives the sort that its note names. Unless the quantity names an element, that atom can be of another element from one member to the next, as the one that binds comes first. Outside metals each face has its own zero, its vacuum level, so a change of binding energy between faces includes that of their potentials, and spectra wouldn't show it as it stands. Members can differ in their site and coverage, and their own records have the known errors."], "members": [{"member": "bare Si(100), with buckled dimers (p(2×2))", "note": "1s of B in B2H6, bonded to 3 H, and to Si of the surface; its sort is unchecked against measurements", "r²SCAN": 193.37, "HSE06": 193.24, "PBEsol": 193.62}, {"member": "bare Ge(100), with buckled dimers (p(2×2))", "note": "1s of B in B2H6, bonded to 3 H, and to Ge of the surface; its sort is unchecked against measurements", "r²SCAN": 193.12, "HSE06": 192.95, "PBEsol": 193.36}], "agreement": {"margin": 0.1, "all methods": {"on_each_member's_sign": {"agree": 2, "disagree": 0}, "on_each_pair's_order": {"agree": 1, "disagree": 0}}, "HSE06 against r²SCAN": {"on_each_member's_sign": {"agree": 2, "disagree": 0}, "on_each_pair's_order": {"agree": 1, "disagree": 0}, "mean_difference": -0.15, "mean_absolute_difference_as_percent_of_the_mean_size": 0.1, "mean_absolute_difference_in_changes_between_members_as_percent_of_their_mean_size": 16.0}, "PBEsol against r²SCAN": {"on_each_member's_sign": {"agree": 2, "disagree": 0}, "on_each_pair's_order": {"agree": 1, "disagree": 0}, "mean_difference": 0.245, "mean_absolute_difference_as_percent_of_the_mean_size": 0.1, "mean_absolute_difference_in_changes_between_members_as_percent_of_their_mean_size": 4.0}}}, {"quantity": "shift from free B2H6's B bonded to 4 H and B, in eV", "methods_and_checks": ["Plane-wave PAW DFT in VASP 6.6.1, as the difference of total energies with and without a core hole, corrected on a surface for the hole's periodic images. Each functional takes the same structure, which r²SCAN+rVV10 in our DFT code relaxed, mostly from a learned potential's proposal. Each element's binding energies are tied to one measured line, so the functionals' agreement on their size shows little, and it's their changes between members that test them. The runs have a frozen core, and on our test molecules r²SCAN's 2p shifts of Al, Si, P and S were on average 6 to 7% larger than all-electron PySCF's, by up to 0.6 eV, and some metals' were off by as large a share or more. A small shift whose initial- and final-state parts nearly cancel can be off by a larger one. A member with unlike atoms of an element gives the sort that its note names. Unless the quantity names an element, that atom can be of another element from one member to the next, as the one that binds comes first. Outside metals each face has its own zero, its vacuum level, so a change of binding energy between faces includes that of their potentials, and spectra wouldn't show it as it stands. Members can differ in their site and coverage, and their own records have the known errors."], "members": [{"member": "bare Si(100), with buckled dimers (p(2×2))", "note": "1s of B in B2H6, bonded to 3 H, and to Si of the surface; counted from free B2H6's B bonded to 4 H and B; its sort is unchecked against measurements", "r²SCAN": -3.43, "HSE06": -3.41, "PBEsol": -3.39}, {"member": "bare Ge(100), with buckled dimers (p(2×2))", "note": "1s of B in B2H6, bonded to 3 H, and to Ge of the surface; counted from free B2H6's B bonded to 4 H and B; its sort is unchecked against measurements", "r²SCAN": -3.68, "HSE06": -3.69, "PBEsol": -3.65}], "agreement": {"margin": 0.1, "all methods": {"on_each_member's_sign": {"agree": 2, "disagree": 0}, "on_each_pair's_order": {"agree": 1, "disagree": 0}}, "HSE06 against r²SCAN": {"on_each_member's_sign": {"agree": 2, "disagree": 0}, "on_each_pair's_order": {"agree": 1, "disagree": 0}, "mean_difference": 0.005, "mean_absolute_difference_as_percent_of_the_mean_size": 0.4, "mean_absolute_difference_in_changes_between_members_as_percent_of_their_mean_size": 12.0}, "PBEsol against r²SCAN": {"on_each_member's_sign": {"agree": 2, "disagree": 0}, "on_each_pair's_order": {"agree": 1, "disagree": 0}, "mean_difference": 0.035, "mean_absolute_difference_as_percent_of_the_mean_size": 1.0, "mean_absolute_difference_in_changes_between_members_as_percent_of_their_mean_size": 4.0}}}, {"quantity": "shift from the substrate's own line, of a surface atom that the species has changed, in eV", "methods_and_checks": ["Plane-wave PAW DFT in VASP 6.6.1, as the difference of total energies with and without a core hole, corrected on a surface for the hole's periodic images. Each functional takes the same structure, which r²SCAN+rVV10 in our DFT code relaxed, mostly from a learned potential's proposal. Each element's binding energies are tied to one measured line, so the functionals' agreement on their size shows little, and it's their changes between members that test them. The runs have a frozen core, and on our test molecules r²SCAN's 2p shifts of Al, Si, P and S were on average 6 to 7% larger than all-electron PySCF's, by up to 0.6 eV, and some metals' were off by as large a share or more. A small shift whose initial- and final-state parts nearly cancel can be off by a larger one. A member with unlike atoms of an element gives the sort that its note names. Unless the quantity names an element, that atom can be of another element from one member to the next, as the one that binds comes first. Outside metals each face has its own zero, its vacuum level, so a change of binding energy between faces includes that of their potentials, and spectra wouldn't show it as it stands. Members can differ in their site and coverage, and their own records have the known errors."], "members": [{"member": "bare Si(100), with buckled dimers (p(2×2))", "note": "2p3/2 of surface Si bonded to 3 Si, and to B of the species; its sort is unchecked against measurements", "r²SCAN": -0.16, "HSE06": -0.14, "PBEsol": -0.14}, {"member": "bare Ge(100), with buckled dimers (p(2×2))", "note": "3d5/2 of surface Ge bonded to 3 Ge, and to B of the species; its sort is unchecked against measurements", "r²SCAN": -0.21, "HSE06": -0.19, "PBEsol": -0.19}], "agreement": {"margin": 0.1, "all methods": {"on_each_member's_sign": {"agree": 2, "disagree": 0}, "on_each_pair's_order": {"agree": 0, "disagree": 0, "too_close_to_tell": 1}}, "HSE06 against r²SCAN": {"on_each_member's_sign": {"agree": 2, "disagree": 0}, "on_each_pair's_order": {"agree": 0, "disagree": 0, "too_close_to_tell": 1}, "mean_difference": 0.02, "mean_absolute_difference_as_percent_of_the_mean_size": 10.8, "mean_absolute_difference_in_changes_between_members_as_percent_of_their_mean_size": null}, "PBEsol against r²SCAN": {"on_each_member's_sign": {"agree": 2, "disagree": 0}, "on_each_pair's_order": {"agree": 0, "disagree": 0, "too_close_to_tell": 1}, "mean_difference": 0.02, "mean_absolute_difference_as_percent_of_the_mean_size": 10.8, "mean_absolute_difference_in_changes_between_members_as_percent_of_their_mean_size": null}}}]}